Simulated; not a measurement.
{"formula": "Sc4NCl6", "space_group": "Pbam", "property": "Bader charges", "method": {"name": "r²SCAN, with Bader's analysis of the density", "program": "our DFT code", "known_error": "In our tests on over 100 crystals, our DFT code's and VASP's mean charges of an element differed by 0.01 e in the median, and by about 0.3 e at most, in perchlorates, where our DFT code's match a calculation with all the electrons."}, "notes": ["A Bader charge is not an oxidation state: in a salt it's usually smaller, and in an alloy it also counts how the atoms share the space.", "Our own script averages the atoms' charges, and gives any maximum of the density on a bond between two like atoms of a non-metal or metalloid to those atoms.", "Electrons between the atoms, as in an electride, count as an atom's unless the density has a maximum there."], "structure": {"cell": {"a": 11.726, "b": 11.917, "c": 3.495}, "sites": [["Sc", "4g", 0.1279, 0.1362, 0], ["Sc", "4h", 0.0934, 0.9151, 0.5], ["N", "2a", 0, 0, 0], ["Cl", "4g", 0.2155, 0.8053, 0], ["Cl", "4h", 0.033, 0.2595, 0.5], ["Cl", "4h", 0.2398, 0.5532, 0.5]], "relaxed_in": "r²SCAN", "starting_structure": "a calculated one from the Materials Project"}, "values": {"mean_charges_e": {"Sc": 1.69, "N": -2.15, "Cl": -0.77}, "mean_basin_volumes_Å3": {"Sc": 10.4, "N": 16.2, "Cl": 27.8}}, "ground_state": {"method": "r²SCAN", "program": "our DFT code", "energy_above_hull_meV_per_atom": 0, "magnetic_order": "none"}, "notes_on_the_results": {"notes": ["The basins leave out 8% of the cell, where the density is under 0.001 electrons per bohr³."]}, "run_times": {"this_property": ["Our DFT code, r²SCAN single point with Bader charges (22 atoms, 180 k-points): 20 s on 16 vCPUs (AMD EPYC)."]}}